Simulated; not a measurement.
{"material": "Mg2Pd", "space_group": "Fd-3m (227)", "method": "Plane-wave PAW DFT in our DFT code, on a perfect, fully ordered crystal, which may really be disordered, or stable only at another pressure or temperature. The main method, r²SCAN, relaxed it at 0 K within its space group, and searched its primitive cell for a lower electronic or magnetic state. Its Fermi surface is in r²SCAN, PBEsol, LAK (the meta-GGA of Lebeda, Aschebrock and Kümmel), HSE06 and r²SCAN with spin–orbit coupling, all from that structure and any moments, with no further search. Spin–orbit coupling is left out unless it's named. The interpolated bands were cut into sheets at a row of energies, for a thermal mean at 295 K, and Chambers's formula was summed over the electrons' semiclassical orbits on them, without magnetic breakdown. Except in any section on phonons, the scattering isn't calculated. Every state is assumed to have either the same mean free path λ or the same relaxation time, whose size then cancels from the weak-field Hall coefficient. In r²SCAN, PBEsol, LAK, HSE06 and r²SCAN with spin–orbit coupling the sheets are the program's coarser ones, since the run with the usual ones failed. The Hall tensors for assumed scattering in r²SCAN, PBEsol, LAK and HSE06, at 295 K, and any bands' parts of them, come instead from further runs, in which our own code summed the weak-field limit of Chambers's formula over the sheets' triangles, with no orbits. Those sheets were cut at the usual accuracy. In r²SCAN that sum took a denser row of energies, since its terms change sharply with energy.", "definitions": "The Hall tensor R is that of E = (R B) × J, and is negative for electrons. Its mean is a third of its trace. The Hall density is 1/|eR|, from that mean, and counts the carriers only for a single round pocket. ρλ is the resistivity times an equal path, and its mean is that of the mean conductivity. The Hall mobility is the size of the mean R over the mean resistivity, so in an anisotropic metal it mixes directions. It's left out where the anisotropy is extreme, or puts it above the mobility for every choice of axes. The ballistic conductance is per area of the named plane. x lies along a, y in the plane of a and b, and z at right angles to both.", "tests": "Our tests, as shares of a Hall tensor's largest component (or of 0.5e-10 m³/C, if that is more), for assumed scattering: in the main method, finer meshes and sheets moved about 4,000 metals' tensors at 0 K by a median 0.3%, about one in 100 by over 10%, and the worst by 56%. Our own sum over the triangles stands in for the orbits where the usual sheets failed, where ρλ differs over tenfold between directions, or where the tensors at 0 and 295 K lie very far apart. In PBEsol, VASP with BoltzTraP2 repeated 131 cells of up to 8 atoms within a median 2.5% for equal paths and 5% for equal times, though a tenth were over about 20% off, and the worst 73%. The finer settings moved the mean transverse magnetoresistance at 100 T nm by a median 0.3% of itself and up to 20%, where it's over 0.001%. HSE06's k-mesh is twice as coarse as the others', and neither it nor the phonons' meshes were tested.", "lab_check": "Our Hall coefficients missed their lab check, which was fixed beforehand for equal paths. In 15 nonmagnetic compounds at room temperature, two of them silicides and none an aluminide, the main method's differed from the measured ones by a median 59%, with one sign wrong, and 5 of 14 elements' signs were wrong too. For equal times the compounds' differed by 57%, with no sign wrong. With the phonons' own scattering they differed by 39%, with no sign wrong, in the 14 that gave a value. Most of the measurements are of films or were read off figures, and three doubtful ones were left out. Other studies of three of our worst misses, which we looked for only afterwards, differ from those used by up to tenfold and lie nearer to ours, so these figures may overstate our errors up to twofold.", "series": ["The Mg–Pd system: Hall coefficients", "Crystals in Fd-3m with 8 Pd and 4+12 X in the primitive cell: Hall coefficients"], "doubts": ["Some of these results are doubtful; see the notes after them."], "with_the_phonons'_scattering": "Its phonons weren't calculated, so its stability is unchecked too.", "Hall_coefficient_at_295_K_for_assumed_scattering_1e-10_m3_C": {"r²SCAN": {"equal_mean_free_paths": -0.7, "equal_relaxation_times": -2.46}, "PBEsol": {"equal_mean_free_paths": -1.27, "equal_relaxation_times": -2.41}, "LAK": {"equal_mean_free_paths": 0.863, "equal_relaxation_times": -1.81}, "HSE06": {"equal_mean_free_paths": -0.877, "equal_relaxation_times": -2.89}, "r²SCAN with spin–orbit coupling": {"equal_mean_free_paths": -0.341, "equal_relaxation_times": -2.39}}, "its_mean_for_equal_paths": {"sign": "The methods disagree on its sign.", "range_across_methods_1e-10_m3_C": 2.13, "as_percent_of_their_mean_size": 260.0, "equal_times_give_the_opposite_sign_in": ["LAK"]}, "from_that_mean": {"r²SCAN": {"sign": "as of electrons", "Hall_density_1e22_per_cm3": 8.92, "Hall_density_per_atom": 1.61, "Hall_mobility_for_each_nm_of_path_cm2_V_s": 0.422}, "PBEsol": {"sign": "as of electrons", "Hall_density_1e22_per_cm3": 4.89, "Hall_density_per_atom": 0.886, "Hall_mobility_for_each_nm_of_path_cm2_V_s": 0.796}, "HSE06": {"sign": "as of electrons", "Hall_density_1e22_per_cm3": 7.11, "Hall_density_per_atom": 1.29, "Hall_mobility_for_each_nm_of_path_cm2_V_s": 0.526}, "r²SCAN with spin–orbit coupling": {"sign": "as of electrons", "Hall_density_1e22_per_cm3": 18.3, "Hall_density_per_atom": 3.31, "Hall_mobility_for_each_nm_of_path_cm2_V_s": 0.203}}, "by_band_in_r²SCAN_for_equal_paths": {"about": "The bands near the Fermi level, upwards in energy, but for those with next to no part. Two that a screw axis sticks together on a face of the zone count as one.", "bands": [{"percent_of_the_conductivity": 0.0, "part_of_the_mean_Hall_coefficient_1e-10_m3_C": 0.006}, {"percent_of_the_conductivity": 7.5, "part_of_the_mean_Hall_coefficient_1e-10_m3_C": 3.47}, {"percent_of_the_conductivity": 42.4, "part_of_the_mean_Hall_coefficient_1e-10_m3_C": 6.88}, {"percent_of_the_conductivity": 39.6, "part_of_the_mean_Hall_coefficient_1e-10_m3_C": -6.96}, {"percent_of_the_conductivity": 7.7, "part_of_the_mean_Hall_coefficient_1e-10_m3_C": -2.84}, {"percent_of_the_conductivity": 2.3, "part_of_the_mean_Hall_coefficient_1e-10_m3_C": -0.891}, {"percent_of_the_conductivity": 0.5, "part_of_the_mean_Hall_coefficient_1e-10_m3_C": -0.371}]}, "magnetoresistance": {"about": "The rise of the resistivity in a field, in % and to no finer than 0.001, for equal paths. It depends only on the field times the path. A mean is over fields and currents along x, y and z. These values have no lab check.", "transverse_mean": {"r²SCAN": {"100 T nm": 11.0, "1000 T nm": 190.0}, "PBEsol": {"100 T nm": 13.0, "1000 T nm": 200.0}, "LAK": {"100 T nm": 11.0, "1000 T nm": 170.0}, "HSE06": {"100 T nm": 11.0, "1000 T nm": 190.0}, "r²SCAN with spin–orbit coupling": {"100 T nm": 11.0, "1000 T nm": 180.0}}, "longitudinal_mean": {"r²SCAN": {"100 T nm": 5.7, "1000 T nm": 52.0}, "PBEsol": {"100 T nm": 6.5, "1000 T nm": 57.0}, "LAK": {"100 T nm": 5.4, "1000 T nm": 51.0}, "HSE06": {"100 T nm": 5.6, "1000 T nm": 52.0}, "r²SCAN with spin–orbit coupling": {"100 T nm": 5.4, "1000 T nm": 50.0}}}, "Fermi_surface": {"r²SCAN": {"rho_lambda_1e-16_ohm_m2": 16.6, "mean_speed_1e5_m_s": 6.52, "ballistic_conductance_1e15_S_m2": {"(001)": 0.446, "(110)": 0.452, "(111)": 0.444}}, "PBEsol": {"rho_lambda_1e-16_ohm_m2": 16.0, "mean_speed_1e5_m_s": 6.04, "ballistic_conductance_1e15_S_m2": {"(001)": 0.464, "(110)": 0.468, "(111)": 0.459}}, "LAK": {"rho_lambda_1e-16_ohm_m2": 16.7, "mean_speed_1e5_m_s": 6.84, "ballistic_conductance_1e15_S_m2": {"(001)": 0.439, "(110)": 0.448, "(111)": 0.441}}, "HSE06": {"rho_lambda_1e-16_ohm_m2": 16.7, "mean_speed_1e5_m_s": 7.28, "ballistic_conductance_1e15_S_m2": {"(001)": 0.443, "(110)": 0.448, "(111)": 0.443}}, "r²SCAN with spin–orbit coupling": {"rho_lambda_1e-16_ohm_m2": 16.8, "mean_speed_1e5_m_s": 6.39, "ballistic_conductance_1e15_S_m2": {"(001)": 0.44, "(110)": 0.446, "(111)": 0.437}}}, "at_0_K": {"Hall_coefficient_1e-10_m3_C": {"r²SCAN": {"equal_mean_free_paths": 1.15, "equal_relaxation_times": -1.98}}, "largest_change_of_a_component_with_finer_meshes_and_sheets_in_r²SCAN": {"equal_mean_free_paths": {"1e-10_m3_C": 0.011, "percent_of_the_largest_component": 1.0}, "equal_relaxation_times": {"1e-10_m3_C": 0.003, "percent_of_the_largest_component": 0.1}}}, "copper_calculated_likewise": {"Hall_coefficient_at_295_K_1e-10_m3_C": {"with_the_phonons'_scattering": {"r²SCAN": -0.399, "PBEsol": -0.389, "RPBE": -0.477}, "equal_mean_free_paths": {"r²SCAN": -0.357, "PBEsol": -0.358, "LAK": -0.35, "HSE06": -0.375}, "equal_relaxation_times": {"r²SCAN": -0.452, "PBEsol": -0.453, "LAK": -0.444, "HSE06": -0.472}}, "transverse_magnetoresistance_at_100_T_nm_percent": {"r²SCAN": 0.027, "PBEsol": 0.027, "LAK": 0.027, "HSE06": 0.028}}, "structure_in_r²SCAN": {"conventional_cell": {"lengths_A": [12.023, 12.023, 12.023], "angles_deg": [90.0, 90.0, 90.0]}, "primitive_vectors_A": [[0.0, 6.0115, 6.0115], [6.0115, 0.0, 6.0115], [6.0115, 6.0115, 0.0]], "fractional_sites": [["Mg", 0.625, 0.625, 0.625], ["Mg", 0.625, 0.625, 0.125], ["Mg", 0.625, 0.125, 0.625], ["Mg", 0.125, 0.625, 0.625], ["Mg", 0.4442, 0.0558, 0.0558], ["Mg", 0.0558, 0.4442, 0.4442], ["Mg", 0.0558, 0.4442, 0.0558], ["Mg", 0.4442, 0.0558, 0.4442], ["Mg", 0.0558, 0.0558, 0.4442], ["Mg", 0.4442, 0.4442, 0.0558], ["Mg", 0.8058, 0.1942, 0.8058], ["Mg", 0.1942, 0.8058, 0.1942], ["Mg", 0.1942, 0.8058, 0.8058], ["Mg", 0.8058, 0.1942, 0.1942], ["Mg", 0.1942, 0.1942, 0.8058], ["Mg", 0.8058, 0.8058, 0.1942], ["Pd", 0.8412, 0.8412, 0.8412], ["Pd", 0.8412, 0.8412, 0.4763], ["Pd", 0.8412, 0.4763, 0.8412], ["Pd", 0.4763, 0.8412, 0.8412], ["Pd", 0.4088, 0.4088, 0.7737], ["Pd", 0.4088, 0.4088, 0.4088], ["Pd", 0.4088, 0.7737, 0.4088], ["Pd", 0.7737, 0.4088, 0.4088]]}, "notes_on_the_results": {"doubts": ["In HSE06 the program warned of a possible lower state, with a gap or unpaired spins, though true metals can get that warning too. None was searched for.", "In r²SCAN its bands' parts of the mean Hall coefficient for equal paths nearly cancel, so unequal scattering could change even its sign.", "In r²SCAN with spin–orbit coupling the run for a better Hall tensor at 295 K gave no value, so it's that of the program's orbits, and may be 10% off or much more.", "In HSE06 the Hall tensor's terms change sharply with energy, which our row of energies may not resolve, so at 295 K it may be 10% off or more."]}, "run_times": ["r²SCAN relaxation of the crystal, with a search for lower electronic states, in our DFT code (24 atoms): 212 s on 32 vCPUs (Intel Xeon).", "r²SCAN Fermi sheets at 295 K, with their orbits in a magnetic field, in our DFT code, in which at least one calculation stopped for want of memory, 2 runs: 63 to 66 s each on 16 vCPUs (AMD EPYC, Intel Xeon).", "r²SCAN Fermi sheets at 295 K, with their orbits in a magnetic field, in our DFT code, in which at least one calculation stopped for want of memory: 186 s on 32 vCPUs (AMD EPYC).", "r²SCAN Fermi sheets at 295 K, with their orbits in a magnetic field, in our DFT code (24 atoms): 337 s on 32 vCPUs (AMD EPYC).", "r²SCAN Fermi sheets at 0 K, with their orbits in a magnetic field, in our DFT code, 2 runs (24 atoms): 150 to 154 s each on 16 vCPUs (AMD EPYC, Intel Xeon).", "PBEsol Fermi sheets at 295 K, with their orbits in a magnetic field, in our DFT code, in which at least one calculation stopped for want of memory, 2 runs: 53 to 55 s each on 16 vCPUs (AMD EPYC, Intel Xeon).", "PBEsol Fermi sheets at 295 K, with their orbits in a magnetic field, in our DFT code, in which at least one calculation stopped for want of memory: 123 s on 32 vCPUs (AMD EPYC).", "PBEsol Fermi sheets at 295 K, with their orbits in a magnetic field, in our DFT code (24 atoms): 282 s on 32 vCPUs (Intel Xeon).", "LAK Fermi sheets at 295 K, with their orbits in a magnetic field, in our DFT code, in which at least one calculation stopped for want of memory, 2 runs: 80 to 126 s each on 16 vCPUs (Intel Xeon).", "LAK Fermi sheets at 295 K, with their orbits in a magnetic field, in our DFT code, in which at least one calculation stopped for want of memory: 115 s on 32 vCPUs (AMD EPYC).", "LAK Fermi sheets at 295 K, with their orbits in a magnetic field, in our DFT code (24 atoms): 221 s on 32 vCPUs (AMD EPYC).", "HSE06 Fermi sheets at 295 K, with their orbits in a magnetic field, in our DFT code, in which at least one calculation stopped for want of memory, 2 runs: 178 to 196 s each on 16 vCPUs (AMD EPYC, AMD EPYC 9755).", "HSE06 Fermi sheets at 295 K, with their orbits in a magnetic field, in our DFT code, in which at least one calculation stopped for want of memory: 104 s on 32 vCPUs (AMD EPYC).", "HSE06 Fermi sheets at 295 K, with their orbits in a magnetic field, in our DFT code (24 atoms): 253 s on 32 vCPUs (Intel Xeon).", "r²SCAN with spin–orbit coupling Fermi sheets at 295 K, with their orbits in a magnetic field, in our DFT code, in which at least one calculation stopped for want of memory, 2 runs: 235 to 260 s each on 16 vCPUs (Intel Xeon).", "r²SCAN with spin–orbit coupling Fermi sheets at 295 K, with their orbits in a magnetic field, in our DFT code, in which at least one calculation stopped for want of memory: 202 s on 32 vCPUs (Intel Xeon).", "r²SCAN with spin–orbit coupling Fermi sheets at 295 K, with their orbits in a magnetic field, in our DFT code (24 atoms): 312 s on 32 vCPUs (Intel Xeon).", "r²SCAN Fermi sheets at 295 K, for the sum over their triangles, in our DFT code, in which at least one calculation stopped for want of memory, 2 runs: 126 to 142 s each on 16 vCPUs (Intel Xeon).", "r²SCAN Fermi sheets at 295 K, for the sum over their triangles, in our DFT code, in which at least one calculation stopped for want of memory, 2 runs: 125 to 139 s each on 32 vCPUs (Intel Xeon).", "r²SCAN Fermi sheets at 295 K, for the sum over their triangles, in our DFT code, 2 runs (24 atoms): 1,191 to 2,623 s each on 32 vCPUs (AMD EPYC).", "PBEsol Fermi sheets at 295 K, for the sum over their triangles, in our DFT code, in which at least one calculation stopped for want of memory: 222 s on 16 vCPUs (Intel Xeon).", "PBEsol Fermi sheets at 295 K, for the sum over their triangles, in our DFT code, in which at least one calculation stopped for want of memory: 193 s on 32 vCPUs (Intel Xeon).", "PBEsol Fermi sheets at 295 K, for the sum over their triangles, in our DFT code (24 atoms): 3,206 s on 32 vCPUs (Intel Xeon).", "LAK Fermi sheets at 295 K, for the sum over their triangles, in our DFT code, in which at least one calculation stopped for want of memory: 59 s on 16 vCPUs (AMD EPYC).", "LAK Fermi sheets at 295 K, for the sum over their triangles, in our DFT code, in which at least one calculation stopped for want of memory: 140 s on 32 vCPUs (AMD EPYC).", "LAK Fermi sheets at 295 K, for the sum over their triangles, in our DFT code (24 atoms): 3,272 s on 32 vCPUs (Intel Xeon).", "HSE06 Fermi sheets at 295 K, for the sum over their triangles, in our DFT code, in which at least one calculation stopped for want of memory: 254 s on 16 vCPUs (AMD EPYC).", "HSE06 Fermi sheets at 295 K, for the sum over their triangles, in our DFT code, in which at least one calculation stopped for want of memory: 574 s on 32 vCPUs (Intel Xeon).", "HSE06 Fermi sheets at 295 K, for the sum over their triangles, in our DFT code (24 atoms): 3,373 s on 32 vCPUs (AMD EPYC).", "r²SCAN with spin–orbit coupling Fermi sheets at 295 K, for the sum over their triangles, in our DFT code, in which at least one calculation stopped for want of memory: 412 s on 16 vCPUs (Intel Xeon).", "r²SCAN with spin–orbit coupling Fermi sheets at 295 K, for the sum over their triangles, in our DFT code, in which at least one calculation stopped for want of memory, 2 runs: 124 to 166 s each on 32 vCPUs (AMD EPYC)."]}